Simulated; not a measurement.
{"formula": "La(CN2)Cl", "space_group": "P2_1/m", "property": "point defect", "of": {"defect": "interstitial La"}, "method": {"name": "r²SCAN supercell at one k-point, searched from several starting structures in PBEsol, corrected for its size, and set against HSE06's band edges", "program": "VASP 6.6.1, with our DFT code for the band edges and the permittivity, and pydefect 0.10.1 for the correction"}, "notes": ["Charges from +3 to −3 were calculated, in a supercell of 60 atoms whose images lie 9.7 Å apart. There, at one mean-value k-point, away from Γ, VASP relaxed 18 defect structures with PBEsol, and then, with r²SCAN, the best at each charge that the defect held. A relaxation stops, often at its first step in the second functional, once it is predicted to gain under 4 meV more in the first or 8 meV in the second, and that gain is counted. One that runs out of steps may have up to 50 meV left. The size correction (after Kumagai and Oba) uses a static permittivity of 11.7 to 17.7 by axis.", "The remaining notes are on the crystal's structure and ground state.", "The gap in r²SCAN is typically 20 to 30% too narrow, by our tests."], "caution": "Some of these results are doubtful; see the notes after them.", "values": {"host_band_gap_eV": 4.66, "stable_charges": null, "transition_levels": [{"charges": "+3/+2", "above_valence_band_eV": 2.9, "below_conduction_band_eV": 1.76}, {"charges": "+2/+1", "above_valence_band_eV": null, "below_conduction_band_eV": null}, {"charges": "+1/0", "above_valence_band_eV": null, "below_conduction_band_eV": null}], "formation_energy_with_fermi_level_at_valence_band_top_eV": {"+3": -2.79, "+2": 0.11, "+1": null, "0": 6.32}, "formation_energy_with_fermi_level_in_mid_gap_eV": 4.2, "growth_for_these_energies": {"chemical_potentials_from_elements_at_0_K_eV": {"La": -3.12}, "in_equilibrium_with": ["elemental C", "solid La₂NCl₃ from the Materials Project", "solid La₂(CN₂)NCl from the Materials Project"]}, "unpaired_electrons": {"+3": 0, "+2": 1, "+1": 0, "0": 1}, "capture_of_a_carrier": {"charge_before": 2, "captures": "hole", "zero_phonon_line_eV": 2.9, "relaxation_energy_eV": 0.5, "mean_phonon_energy_meV": 59, "huang_rhys_factor": 8.5, "classical_barrier_to_nonradiative_capture_eV": 2.9, "emission_peak_if_radiative_eV": 2.4, "emission_width_at_300_K_eV": 0.45}}, "structure": {"cell": {"a": 5.338, "b": 4.035, "c": 7.589, "beta": 100.43}, "sites": [["La", "2e", 0.1781, 0.25, 0.236], ["C", "2e", 0.3466, 0.25, 0.8588], ["N", "2e", 0.1225, 0.25, 0.881], ["N", "2e", 0.5676, 0.25, 0.841], ["Cl", "2e", 0.7445, 0.25, 0.4567]], "relaxed_in": "r²SCAN", "starting_structure": "a measured one from the Crystallography Open Database"}, "ground_state": {"method": "r²SCAN", "program": "our DFT code", "energy_above_hull_meV_per_atom": 0, "magnetic_order": "none"}, "notes_on_the_results": {"notes": ["Aligned by the mean electrostatic potential, HSE06's valence-band top lies 0.47 eV below r²SCAN's, and its conduction-band bottom 0.47 eV above r²SCAN's, whose gap is 3.72 eV with the supercell's settings. Unless it is said below, a deep level stays put while those edges move, so its depth changes by that edge's shift.", "At a charge of +3, it has 3 N at 2.52 to 2.69 Å, 4 Cl at 2.61 to 3.08 Å and 1 C at 2.85 Å, and one La atom has moved 1.2 Å away from it. At a charge of +2, with one unpaired electron and 72% of the atoms' spin on two La, it has 3 N at 2.61 to 2.81 Å, 4 Cl at 2.64 to 3.23 Å, 1 C at 2.92 Å and 1 La at 3.11 Å, and one La atom has moved 1.2 Å away from it. At a charge of 0, with one unpaired electron and 73% of the atoms' spin on two La, it has 4 N at 2.36 to 2.70 Å, 2 C at 2.63 to 2.68 Å and 1 Cl at 2.75 Å, and one La atom has moved 1.3 Å away from it. At a charge of −2, with one unpaired electron and 47% of the atoms' spin on one La, it has 4 N at 2.40 to 2.73 Å, 3 C at 2.50 to 2.68 Å and 1 Cl at 2.79 Å, and one La atom has moved 1.1 Å away from it. At a charge of −3, it has 5 N at 2.35 to 2.59 Å, 3 C at 2.45 to 2.75 Å and 1 Cl at 2.76 Å, and 2 C atoms have moved 0.6 to 0.8 Å away from it.", "At a charge of +1 it or the atoms near it can rearrange, but the best such structure that was found misses being stable by 0.16 eV where it comes nearest: it has 2 N at 2.30 to 2.67 Å and 4 Cl at 2.62 to 3.01 Å, and one La atom has moved 1.0 Å away from it.", "By these energies the crystal can't form from Cl₂ and N₂ at 1000 K and 1 bar (−1.20 eV for Cl and −1.03 eV for N), so the growth that needs the least of those gases is taken, whether or not it is the best. From its element at 0 K, whatever else that would form, it costs 3.12 eV less.", "At a charge of +2 the defect can capture a hole from the valence-band top, which frees 2.90 eV. The atoms then move, by 3.2 amu^½ Å in mass-weighted distance, and give 0.50 eV to phonons, so the emission peaks at 2.40 eV. Of that relaxation, 0.23 eV is the correction for the cell's size, mostly for the ions' polarisation beyond it. The motion and its forces are only those within the cell. By the forces that set off that motion, the phonons' mean energy is 59 meV, and so the Huang–Rhys factor is 8.5. That makes the band 0.40 eV wide at half its height in the cold, and 0.45 eV at 300 K. The two states' parabolas cross 2.9 eV up, which is the classical barrier to capture without light. Any error in HSE06's gap passes into these energies. Stiff modes rule the phonons' mean energy, so the Huang–Rhys factor is a lower bound. The hole is taken from its band's edge, though by this method it first traps itself in this crystal, by 0.41 eV, which would lower the zero-phonon line by as much. In our tests in GaN, this method's emission peaks were 0.15 to 0.9 eV too low.", "Where La has a partly filled d or f shell, its levels are less sure, since r²SCAN misplaces such a shell. Much of the conduction-band bottom lies on La, whose 4f levels r²SCAN misplaces, so the defect's levels are less sure than usual.", "At a charge of −2 the electron settles on La, whose empty 4f levels r²SCAN puts too low, so that charge's energy and levels aren't settled. The closed shell at a charge of +1 came out unstable beside a stable open one, from whose structure it wasn't started. So a lower form or spin of it may have been missed, and its energy and levels aren't settled. Whether a charge more negative than 0 is stable isn't known, since that turns on an energy that this method can't give.", "These numbers aren't settled, and are only for information. The charges that came out stable are +3, +2, 0, −2 and −3. With the Fermi level at the valence-band top, the formation energy came out at 3.37 eV at a charge of +1, 10.46 eV at −1, 14.51 eV at −2 and 19.02 eV at −3. Counted from the valence-band top, the runs put the level (+2/0) at 3.10 eV, the level (0/−2) at 4.10 eV and the level (−2/−3) at 4.51 eV.", "With the Fermi level less than 0.93 eV above the valence-band top its energy is below zero, so it would form until it had pushed the Fermi level back.", "The size correction reaches 2.3 eV, so the energy at a charge of +3 is less sure. Each charge's spin was chosen at a k-point that splits degenerate levels, and in PBEsol unless another came close there, so a higher one may be the true one. Only its likeliest places were calculated, so a lower one may have been missed. Only the nearest neighbours are listed, so longer bonds may be left out. HSE06 often makes so wide a gap too narrow, by a few tenths of an eV or, in the widest, by over 2 eV, so levels may lie further from one edge or both than is given, and one just inside the true gap may be missed. The edges' error also passes into the formation energies of charged states, and of those with a shallow or localised carrier."], "on_the_method": {"known_error": "This sort of defect wasn't checked systematically, but donors' levels deeper than 0.1 eV were 0.4 eV from measured ones on average, and anion vacancies' 0.6 eV; formation energies were 0.5 eV off for Schottky and Frenkel pairs, nearly all in halides, and a like calculation of neutral oxygen vacancies was 0.8 eV off."}}, "run_times": {"this_property": ["Our DFT code, r²SCAN single point (10 atoms, 60 k-points): 7 s on 4 vCPUs (Intel Xeon 6975P-C).", "Our DFT code, HSE06 single point with band energies (10 atoms, 36 k-points, bands at 3 k-points): 48 s on 16 vCPUs (Intel Xeon).", "Our DFT code, r²SCAN single point with band energies (10 atoms, 120 k-points, bands at 4 k-points): 4 s on 4 vCPUs (AMD EPYC).", "Our DFT code, r²SCAN DFPT Γ-point phonons, permittivity and Born charges with their ground state (10 atoms, 60 k-points, further k-points of its own for the field's response): 21 s on 16 vCPUs (AMD EPYC).", "pydefect, finite-size charge corrections, 28 runs: 2 to 4 s each on 4 vCPUs, summing to 70 s.", "Its runs, timed or not, include those on the perfect crystal, and any on an element, but not those behind its hull of competing phases."]}}